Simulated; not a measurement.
{"formula": "TiSnS4", "space_group": "C2/m", "property": "electric field gradients and quadrupole couplings", "method": {"name": "r²SCAN+rVV10", "program": "dft", "known_error": "In our tests on 74 crystals, 83 quadrupole couplings of various elements lay typically 10% from the measured ones, and within 25% four times in five, though small ones can be far off."}, "notes": ["The gradients are for atoms at rest. Vzz is the tensor's principal value of largest size. A coupling is the size of eQVzz/h, for the isotope's tabulated quadrupole moment Q (Stone, IAEA, INDC(NDS)-0833, 2021). A site's number counts its element's sites in the structure's order.", "Spin–orbit coupling is left out, which can move the gradients at and beside Sn. In our tests it moved some heavy elements' by next to nothing, and Bi's in Bi₂Se₃ by over half."], "caution": "Some of these results are doubtful; see the notes after them.", "structure": {"cell": {"a": 13.171, "b": 3.535, "c": 6.238, "beta": 117.33}, "sites": [["Ti", "2a", 0, 0, 0], ["Sn", "2d", 0, 0.5, 0.5], ["S", "4i", 0.1229, 0, 0.4443], ["S", "4i", 0.3801, 0, 0.0343]], "relaxed_in": "r²SCAN+rVV10", "starting_structure": "a calculated one from the Alexandria database"}, "values": {"sites": {"Ti": {"Vzz_1e21_V_per_m2": 1.61, "asymmetry": 0.7, "Vzz_axis": "towards a neighbouring S", "isotope": "49Ti", "quadrupole_coupling_size_MHz": 9.64, "highest_NQR_line_MHz": 1.96}, "Sn": {"Vzz_1e21_V_per_m2": 5.77, "asymmetry": 0.09}, "S1": {"Vzz_1e21_V_per_m2": -7.22, "asymmetry": 0.32, "isotope": "33S", "quadrupole_coupling_size_MHz": 12.1, "highest_NQR_line_MHz": 6.17}, "S2": {"Vzz_1e21_V_per_m2": 5.13, "asymmetry": 0.46, "isotope": "33S", "quadrupole_coupling_size_MHz": 8.61, "highest_NQR_line_MHz": 4.46}}}, "ground_state": {"method": "r²SCAN+rVV10", "program": "dft", "energy_above_hull_meV_per_atom": 74, "magnetic_order": "none"}, "notes_on_the_results": {"notes": ["At Sn, S1 and S2, a coarser mesh of k-points may change the gradient by up to a quarter, or by 0.04 × 10²¹ V/m² where it is small.", "The remaining notes are on the crystal's structure and ground state.", "The ground state's bands, in r²SCAN+rVV10, touch or overlap only slightly, and that functional can close a real gap."]}, "run_times": {"this_property": ["r²SCAN+rVV10 single point with electric field gradients, 2 runs (6 atoms): 11 s (1,536 k-points) and 22 s (3,072 k-points) on 16 vCPUs (AMD EPYC)."]}}